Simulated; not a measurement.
{"formula": "Ni2Zn11", "space_group": "I-43m", "property": "electron–phonon coupling and superconductivity", "method": {"name": "Harmonic phonons and their coupling to the electrons by linear response in r²SCAN, without spin–orbit coupling, and then the isotropic Eliashberg equations, with an assumed μ* of 0.13, the conventional value (arXiv:cond-mat/9604124), which we take at the phonons' root mean square energy", "program": "dft", "known_error": "In our tests on 39 superconductors it gave 0.3 to 5.5 times the measured transition temperature, and typically 1.3 times, on 20 its λ was typically 1.5 times the value inferred from experiment, and a few metals that hardly superconduct, or don't, got transitions of up to 12 K."}, "notes": ["The mesh of phonons stands for a supercell 15 Å wide. The electrons' smearing of 0.4 eV, with which the phonons were calculated, can hide a weak charge-density wave. For the sums over the Fermi surface, the phonons and their coupling were interpolated onto a much denser mesh.", "A transition temperature of zero means that none was found down to 0.1 K."], "caution": "Some of these results are doubtful; see the notes after them.", "values": {"electron_phonon_coupling_lambda": 0.14, "lambda_by_the_element_that_moves": {"Ni": 0.02, "Zn": 0.12}, "three_lowest_branches_share_of_lambda_percent": 20, "most_strongly_coupled_share_of_the_zone_that_gives_half_of_lambda_percent": 43, "superconducting_temperature_K": 0.0, "superconducting_temperature_at_other_mu_star_K": {"0.10": 0, "0.16": 0}, "superconducting_temperature_anisotropic_K": 0.0, "sommerfeld_coefficient_with_phonon_enhancement_mJ_per_K2_per_mol_of_formula_units": 3.2, "states_of_both_spins_at_fermi_level_per_eV_per_atom": 0.09, "plasma_energy_eV": 4.6, "root_mean_square_fermi_speed_1e6_m_per_s": 1.07, "coupling_weighted_logarithmic_mean_phonon_energy_meV": 13, "coupling_weighted_root_mean_square_phonon_energy_meV": 16, "lambda_times_mean_square_phonon_energy_meV2": 38, "phonon_energy_below_which_half_of_lambda_lies_meV": 14, "highest_phonon_energy_meV": 31}, "structure": {"cell": {"a": 8.815}, "sites": [["Ni", "8c", 0.1717, 0.1717, 0.1717], ["Zn", "8c", 0.3953, 0.3953, 0.3953], ["Zn", "12e", 0.355, 0, 0], ["Zn", "24g", 0.1932, 0.1932, 0.4554]], "relaxed_in": "r²SCAN", "starting_structure": "a measured one from the Crystallography Open Database"}, "ground_state": {"method": "r²SCAN", "program": "dft", "energy_above_hull_meV_per_atom": 0, "magnetic_order": "none"}, "notes_on_the_results": {"notes": ["The density of states is averaged over much less than 0.1 eV, and a mean over that range differs from it.", "With an eighth of the points on the mesh for the Fermi surface, λ comes out 5% lower. That is usually mostly the coarser mesh's own error, and no error bar. The full mesh's density of states is within 3% of the converged one. The phonons' own mesh wasn't refined."]}, "run_times": {"this_property": ["r²SCAN single point (26 atoms, 3×3×3 k-mesh): 13 s on 4 vCPUs (Intel Xeon).", "r²SCAN single point (26 atoms, 7×7×7 k-mesh): 17 s on 16 vCPUs (AMD EPYC).", "r²SCAN relaxation (26 atoms, 5×5×5 k-mesh, 3 steps): 12 s on 16 vCPUs (AMD EPYC).", "r²SCAN DFPT electron–phonon coupling with its ground state, Boltzmann resistivity and Eliashberg equations (26 atoms, 4×4×4 k-mesh, 2×2×2 q-mesh, 12×12×12 fine k- and q-mesh): 52 min on 60 vCPUs (Intel Xeon).", "Together these used 52 vCPU-hours."]}}